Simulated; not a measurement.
{"formula": "BaV2TeO8", "space_group": "P2_1/c", "property": "point defect", "of": {"defect": "N on O's site", "site": ["O", "4e", 0.3737, 0.543, 0.9543]}, "method": {"name": "r²SCAN supercell at one k-point, searched from several starting structures in PBEsol, corrected for its size, and set against HSE06's band edges", "program": "VASP 6.6.1, with our DFT code for the band edges and the permittivity, and pydefect 0.10.1 for the correction", "known_error": "Twenty-four acceptors' levels were 0.26 eV from measured ones on average, and mostly too deep; formation energies were 0.5 eV off for Schottky and Frenkel pairs, nearly all in halides, and a like calculation of neutral oxygen vacancies was 0.8 eV off."}, "notes": ["Only the nearest neighbours are listed, so longer bonds may be left out.", "The remaining notes are on the crystal's structure and ground state.", "In our tests on thirteen oxides of pentavalent V, the gap in r²SCAN was from 13% narrower than the measured one to 30% wider, and more often wider."], "caution": "Some of these results are doubtful; see the notes after them.", "structure": {"cell": {"a": 9.675, "b": 5.625, "c": 14.302, "beta": 111.8}, "sites": [["Ba", "4e", 0.2533, 0.1867, 0.161], ["V", "4e", 0.0185, 0.1508, 0.3649], ["V", "4e", 0.494, 0.1595, 0.4124], ["Te", "4e", 0.2161, 0.6666, 0.4079], ["O", "4e", 0.0674, 0.1277, 0.2662], ["O", "4e", 0.0749, 0.6202, 0.937], ["O", "4e", 0.1043, 0.0994, 0.941], ["O", "4e", 0.1638, 0.6712, 0.1733], ["O", "4e", 0.3457, 0.6126, 0.5439], ["O", "4e", 0.3626, 0.1372, 0.8595], ["O", "4e", 0.3737, 0.543, 0.9543], ["O", "4e", 0.487, -0.0103, 0.6807]], "relaxed_in": "r²SCAN", "starting_structure": "a measured one from the Crystallography Open Database"}, "values": {"stable_charges": null, "transition_levels": null, "formation_energy_with_fermi_level_at_valence_band_top_eV": null, "formation_energy_with_fermi_level_in_mid_gap_eV": null}, "ground_state": {"method": "r²SCAN", "program": "our DFT code", "energy_above_hull_meV_per_atom": 3, "magnetic_order": "none"}, "notes_on_the_results": {"notes": ["Charges from +3 to −1 were calculated, in a supercell of 96 atoms whose images lie 11.2 Å apart. There, at one mean-value k-point, away from Γ, VASP relaxed 18 defect structures with PBEsol, and then, with r²SCAN, the best at each charge that the defect held. A relaxation stops, often at its first step in the second functional, once it is predicted to gain under 4 meV more in the first or 8 meV in the second, and that gain is counted. One that runs out of steps may have up to 50 meV left. The size correction (after Kumagai and Oba) uses a static permittivity of 8 to 21 by axis. Of three sites it is on the one that is lowest at a charge of −1, by 0.01 and 0.34 eV in PBEsol. Its other charges were started only there, and on another site its levels may differ. Of the eight sites that O has, only three were calculated.", "The band edges are HSE06's, by our DFT code, 3.9 eV apart. Aligned by the mean electrostatic potential, HSE06's valence-band top lies 0.50 eV below r²SCAN's, and its conduction-band bottom 0.56 eV above r²SCAN's, whose gap is 2.82 eV with the supercell's settings. These values leave out spin–orbit coupling, which hardly changes the ground state's gap. Unless it is said below, a deep level stays put while those edges move, so its depth changes by that edge's shift.", "The defect's levels aren't settled, since at a charge of −1 a run didn't finish or didn't settle, and at a charge of +3 the whole cell rearranged. Started from the same rearrangement, the perfect supercell gains nothing that matters in PBEsol, so the rearrangement is the defect's own, and reaches too far for this cell.", "The study goes on without counting those runs of the defect, so none of the numbers below is settled. That leaves no calculated state at a charge of +3, though one there may be stable. It may lie far lower, so any formation energy below may be far too high, and any charge beyond those that were calculated is a guess. As the Fermi level rises through the gap, the defect's charge goes from +2 to +1, then −1. (+2/+1) lies 0.63 eV above the valence-band top and 3.25 eV below the conduction-band bottom. (+1/−1) isn't settled: at a charge of 0, the search for a trapped hole found only one that has at most a quarter of its orbital on any one atom, and whose depth this method can't give. Such a carrier can still be a small polaron that one atom shares with its neighbours. By r²SCAN or r²SCAN+rVV10, with the self-interaction taken out, most that we examined had over two thirds of their orbital on seven atoms. Whatever that state's energy, the charges +1 and −1 cross 1.47 eV above the valence-band top and 2.41 eV below the conduction-band bottom, so the acceptor level is at least that deep. The charge of +1 may not be stable at all, since the state at a charge of 0 may lie lower.", "At a charge of −1, it has 2 V at 1.85 to 1.95 Å and 1 Te at 2.06 Å, where O had 2 V at 1.88 to 1.97 Å and 1 Te at 2.16 Å. At a charge of +1, it has 2 V at 1.90 to 2.00 Å and 1 Te at 1.93 Å, where O had 2 V at 1.88 to 1.97 Å and 1 Te at 2.16 Å, and lies 0.6 Å off the site, and one O atom has moved 1.2 Å towards the defect's site. At a charge of +2, with one unpaired electron and 83% of the atoms' spin on one Te and five O, it has 2 V at 1.90 to 1.99 Å and 1 Te at 1.94 Å, where O had 2 V at 1.88 to 1.97 Å and 1 Te at 2.16 Å, and lies 0.5 Å off the site, and one O atom has moved 1.2 Å towards the defect's site.", "Formation energy, not settled: 3.48 eV with the Fermi level in mid-gap (1.86 eV at the valence-band top and 1.54 eV at the conduction-band bottom), under the conditions of growth that favour the defect most, with chemical potentials, counted from the elements at 0 K, of −1.03 eV for N and −1.47 eV for O, in equilibrium with N₂ gas at 1000 K and 1 bar, solid BaV₂O₆ from the Materials Project, solid Ba₂V₂O₇ from the Materials Project and solid BaV₃O₈ from the Materials Project. These energies put the crystal 3 meV per atom above its competing phases of other formulas, which is within the functional's error, so it is taken as level with them, which narrows the chemical potentials' range or fixes them.", "At a charge of −1 at least one starting structure didn't settle, or rearranged the whole cell, and is left out.", "These further numbers aren't settled. A state at a charge of 0 isn't counted, since a carrier might trap itself more deeply. A state at a charge of +3 isn't counted, since the whole cell rearranged. If they are counted, then by r²SCAN's own states, at +3, +2, +1, 0 and −1, the metastable (0/−1) lies 1.13 eV above the valence-band top, and (+3/+1) lies 1.26 eV above the valence-band top. At a charge of 0 the search for a trapped hole found one that is bound by 1.20 eV, but only 22% of it lies on its leading atom. The distortion that traps the hole costs 0.81 eV, so that its light would peak at 1.86 eV."]}, "run_times": {"this_property": ["Our DFT code, r²SCAN single point (48 atoms, 12 k-points): 24 s on 4 vCPUs (AMD EPYC).", "Our DFT code, HSE06 single point with band energies (48 atoms, 12 k-points, bands at 1 k-point): 4.2 min on 32 vCPUs (AMD EPYC).", "Our DFT code, r²SCAN single point with band energies (48 atoms, 30 k-points, bands at 4 k-points): 15 s on 16 vCPUs (AMD EPYC).", "Our DFT code, r²SCAN DFPT Γ-point phonons, permittivity and Born charges with their ground state (48 atoms, 24 k-points, further k-points of its own for the field's response): 4.9 min on 16 vCPUs (AMD EPYC).", "pydefect, finite-size charge corrections, 26 runs: 2 to 3 s each on 4 vCPUs, summing to 70 s.", "Its runs, timed or not, include those on the perfect crystal, and any on an element, but not those behind its hull of competing phases."]}}